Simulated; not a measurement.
{"formula": "AgRh(SO4)2", "space_group": "C2/m", "property": "refractive index and optical absorption", "method": {"name": "r²SCAN by independent particles, moved to HSE06's gap, without excitons, local fields, phonons or spin–orbit coupling", "program": "dft", "known_error": "In our tests on 54 crystals with direct gaps over 1.2 eV, it missed the refractive index measured below the gap by 3% on average, while Abbe numbers were about a quarter too high, and absorption near the edge was often only half the measured."}, "notes": ["If this gap lies between the filled and the empty d levels of Rh, excitations within that shell can absorb light far below it.", "The onsets share the error of HSE06's gap. In our tests on 13 compounds of Ru, Rh or Os without moments, to which it gave under 2.3 eV, HSE06's gap was always wider than the measured one, by 0.35 eV on average.", "Coordinates of k are in the reciprocal axes of the conventional cell.", "The remaining notes are on the crystal's structure and ground state.", "r²SCAN puts Cu's and Ag's filled d levels too high, so such a compound's gap is typically 0.8 to 1.5 eV too narrow, and can close."], "values": {"refractive_index_at_long_wavelengths": 1.92, "electronic_permittivity": 3.69, "refractive_index_at_589_nm": 1.99, "refractive_index_at_589_nm_by_polarisation": {"at 42° from a": 1.93, "along b": 1.96, "at 39° from c": 2.07}, "birefringence_at_long_wavelengths": 0.096, "birefringence_at_589_nm": 0.14, "abbe_number": 14, "onset_of_direct_absorption_at_1_per_μm_eV": 3.14, "onset_above_band_gap_eV": 0.05, "onset_of_direct_absorption_at_10_per_μm_eV": 3.65, "direct_absorption_at_589_nm_per_μm": 0, "efficiency_of_an_ideal_solar_cell_0.5_μm_thick_by_direct_absorption_percent": 3.1}, "structure": {"cell": {"a": 7.941, "b": 5.17, "c": 7.276, "beta": 93.01}, "sites": [["Ag", "2a", 0, 0, 0], ["Rh", "2c", 0, 0, 0.5], ["S", "4i", 0.3664, 0, 0.7134], ["O", "4i", 0.2534, 0, 0.5452], ["O", "4i", 0.2878, 0, 0.8874], ["O", "8j", 0.0211, 0.2646, 0.2943]], "relaxed_in": "r²SCAN", "starting_structure": "a calculated one from the Materials Project"}, "ground_state": {"method": "r²SCAN", "program": "dft", "energy_above_hull_meV_per_atom": 0, "magnetic_order": "none"}, "notes_on_the_results": {"notes": ["Every transition is moved up by 1.48 eV, which makes the least direct gap 3.14 eV, as in HSE06. The band gap in HSE06 is 3.08 eV, and without phonons nothing is absorbed between the two.", "The transition across r²SCAN's least direct gap, at a point near k = (0.27, 0.51, 0.1), is weak: its Kane energy 2|p|²/m is 0.12 eV, as a mean over polarisations. No transition at that point up to 3.0 eV higher has a mean Kane energy of 1 eV.", "Some polarisation reaches 1 per μm at 3.14 eV, and at 3.67 eV all of them do, a spread of 0.53 eV. The first polarisation lies at 42° from a and the last at 43° from c, 88° apart.", "Up to 10 eV, the mean ε₂, smoothed, has peaks of 2.9 at 3.9 eV, 3.2 at 5.9 eV, 2.4 at 7.4 eV and 2.3 at 8.1 eV.", "Sunlight (AM1.5G) offers 1.4 mA/cm² above the band gap of 3.08 eV, of which a film 500 nm thick on a mirror, with no reflection at its front, absorbs 1.2 by direct transitions. With only the radiative loss of a perfect absorber with that gap, a film's efficiency would be 3.1%."]}, "run_times": {"this_property": ["HSE06 single point with band energies (12 atoms, 64 k-points, bands at 6 k-points): 20 s on 16 vCPUs (AMD EPYC).", "r²SCAN single point with independent-particle optics, 2 runs (12 atoms, 120 k-points): 18 s (1 k-point for the optics, 23 empty bands) and 3.6 min (39 empty bands) on 4 vCPUs (AMD EPYC).", "Together these used 21 vCPU-minutes."]}}